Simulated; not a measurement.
{"formula": "VIrSi", "space_group": "Pnma", "property": "orbital make-up of the electronic states", "method": {"name": "r²SCAN, with Löwdin's projections of the states", "program": "our DFT code", "known_error": "In our tests on 61 crystals, our DFT code and VASP agreed within 0.05 eV on a centre and 1 point on a share nine times in ten, but another choice of orbitals often changes a share by 10 to 60% of itself, and typically moves a centre by 0.1 eV, or by 0.3 for an early metal's d and 0.7 for a metal's p."}, "notes": ["Our DFT code projects the states on free atoms' orbitals, made orthogonal by Löwdin's method, and our own script averages over energy, so counts and shares are approximate.", "A shell's centre is the mean energy of the middle 80% of its filled states, over all its element's atoms, and its marks are the means around their 10% and 90% points. Its count includes its share of the bonds, so a formally empty shell has one too.", "Energies are from the Fermi level, and states are counted down to −12 eV, or −17 for V 3d and Si 3p. A shell may have gaps between its marks, so its centre is a mean and needn't be a level. Weight in a distant band can pull a mark far out, and the centre too.", "Densities of states are of both spins, and are converged to about 5%, except beside narrow peaks and in dips. Those at the Fermi level are averaged over about 0.1 eV, so beside a steep edge they take in its tail.", "The rest of the states lies in shells that aren't named, such as most elements' outer s, or in no orbital, as between the atoms. Most metals' empty p shells aren't projected on, so their neighbours' counts and shares take in part of that weight.", "These states are calculated without spin–orbit coupling, which would split Ir 5d.", "The remaining notes are on the crystal's structure and ground state.", "r²SCAN can give a metal moments that are too large, or that the real one lacks, and can choose the wrong order.", "r²SCAN's large moments on V made several metals' volumes over 5% too large in our tests."], "structure": {"cell": {"a": 6.127, "b": 3.899, "c": 7.054}, "sites": [["V", "4c", 0.0242, 0.25, 0.177], ["Ir", "4c", 0.1592, 0.25, 0.5554], ["Si", "4c", 0.2732, 0.25, 0.8729]], "relaxed_in": "r²SCAN", "starting_structure": "a calculated one from the Open Quantum Materials Database"}, "values": {"filled_shells": {"V 3d": {"electrons_per_atom": 3.9, "centre_eV": -1.79, "lower_mark_eV": -5.1, "upper_mark_eV": -0.5}, "Ir 5d": {"electrons_per_atom": 8.1, "centre_eV": -3.91, "lower_mark_eV": -6.5, "upper_mark_eV": -1.6}, "Si 3p": {"electrons_per_atom": 3.0, "centre_eV": -4.57, "lower_mark_eV": -7.0, "upper_mark_eV": -1.4}}, "states_at_the_fermi_level_per_eV_per_atom": 0.066, "mean_states_per_eV_per_atom_in_ranges_from_the_fermi_level": {"−1.5 to 0 eV": 0.71, "−0.3 to 0 eV": 0.12, "0 to 0.3 eV": 0.26, "0 to 1.5 eV": 0.62}, "shares_at_the_fermi_level_percent": {"V 3d": 67, "Ir 5d": 19, "Si 3p": 10, "the rest": 4}, "states_at_the_fermi_level_per_eV_per_atom_of_its_element": {"V 3d": 0.13, "Ir 5d": 0.038, "Si 3p": 0.019}}, "ground_state": {"method": "r²SCAN", "program": "our DFT code", "energy_above_hull_meV_per_atom": 0, "magnetic_order": "antiferromagnetic"}, "notes_on_the_results": {"notes": ["Within 1.5 eV of the Fermi level the density of states, per eV and atom and averaged over about 0.1 eV, is highest (1.14) at −0.70 eV. Within 1.5 eV of the Fermi level it is lowest (0.054) at −0.05 eV."]}, "run_times": {"this_property": ["Our DFT code, r²SCAN single point with density of states (12 atoms, 270 k-points, 1,870-point k-mesh for the density of states, spin-polarised): 85 s on 16 vCPUs (AMD EPYC)."]}}